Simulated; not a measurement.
{"formula": "BaGe4O9", "space_group": "P321", "property": "point defect", "of": {"defect": "Sb on Ge's site", "site": ["Ge", "6g", 0.1498, 0.6625, 0.5916]}, "method": {"name": "DD-RSH-CAM supercell at one k-point, with the atoms relaxed from where r²SCAN left them after a search in PBEsol, and corrected for its size, with r²SCAN's changes of energy in a larger supercell of 168 atoms", "program": "Our DFT code for the hybrid's energies, with VASP 6.6.1 for the search and the defect's orbitals, our DFT code for the band gap and the permittivities, and pydefect 0.10.1 for the correction", "known_error": "Seventeen donors' levels were 0.19 eV from measured ones on average, but the six deeper than 0.1 eV were 0.4 off and the worst 1.7; those tests had no larger supercell and no relaxation in the hybrid. Those checks against measurement, and any on this hybrid's levels in the notes, took its energies from VASP, and weren't repeated with our DFT code's, which are used here."}, "notes": ["Only the nearest neighbours are listed, so longer bonds may be left out. An element's sites are numbered in the order in which the structure lists them.", "In our tests on nine oxides of Zn, Cd or main-group metals, DD-RSH-CAM's gap was always wider than the measured one, by 0.7 eV on average. So this gap may be too wide, and levels may lie nearer one edge or both than is given.", "The remaining notes are on the crystal's structure and ground state.", "The gap in r²SCAN is typically 20 to 30% too narrow, by our tests."], "caution": "Some of these results are doubtful; see the notes after them.", "structure": {"cell": {"a": 11.649, "c": 4.755}, "sites": [["Ba", "3e", 0.332, 0, 0], ["Ge", "1a", 0, 0, 0], ["Ge", "2d", "1/3", "2/3", 0.1011], ["Ge", "3f", 0.821, 0, 0.5], ["Ge", "6g", 0.1498, 0.6625, 0.5916], ["O", "3f", 0.5179, 0, 0.5], ["O", "6g", 0.0636, 0.1518, 0.2352], ["O", "6g", 0.1115, 0.7868, 0.6916], ["O", "6g", 0.182, 0.5885, 0.8752], ["O", "6g", 0.2502, 0.5137, 0.3256]], "relaxed_in": "r²SCAN", "starting_structure": "a calculated one from the Materials Project"}, "values": {"host_band_gap_eV": 7.51, "stable_charges": [1, -1], "transition_levels": [{"charges": "+1/-1", "above_valence_band_eV": 5.42, "below_conduction_band_eV": 2.09}]}, "ground_state": {"method": "r²SCAN", "program": "our DFT code", "energy_above_hull_meV_per_atom": 0, "magnetic_order": "none"}, "notes_on_the_results": {"notes": ["The perfect crystal gains by a distortion that a defect or a carrier set off in another calculation, so it is probably unstable at 0 K, and these numbers are for the undistorted form.", "Charges from +1 to −1 were calculated, in a supercell of 84 atoms whose images lie 9.5 Å apart. There, at one mean-value k-point, away from Γ, VASP relaxed 39 defect structures with PBEsol, and then, with r²SCAN, the best at each charge that the defect held. A relaxation stops, often at its first step in the second functional, once it is predicted to gain under 4 meV more in the first or 8 meV in the second, and that gain is counted. One that runs out of steps may have up to 50 meV left. The size correction (after Kumagai and Oba) uses a static permittivity of 9.8 to 12.0 by axis. Each of three sites of Ge had its own search through the charges. The numbers here are for the site Ge4, on which the defect costs least in r²SCAN, to within 0.05 eV, at a charge of −1. Of the four sites that Ge has, only three were calculated.", "VASP then relaxed the perfect cell and three of the defect's structures in DD-RSH-CAM, on the same lattice. The perfect cell's atoms moved by up to 0.12 Å, which gained 2.02 eV, and the defect's structures were given the same moves beforehand. The valence-band top is the perfect cell's highest level, moved by r²SCAN's step from its k-point to the true top. The gap of 7.51 eV is DD-RSH-CAM's by our DFT code on r²SCAN's structure, plus the 0.23 eV by which relaxing widened it at the cell's k-point. DD-RSH-CAM's share of exact exchange falls from 100% at short range to 31% at long range, which is the inverse of the crystal's electronic permittivity, and is half way between at 0.3 Å. Our DFT code then relaxed each of VASP's DD-RSH-CAM supercells further, with its own PAW files, starting from VASP's spins, and sought no other spin. The hybrid's structures, energies and forces, the potentials for its size corrections and the perfect cell's moves, gain and levels are all our DFT code's. VASP's runs give only the shapes and heights of the defect's orbitals, which decide whether a state counts, and the atoms' shares of the spin.", "With r²SCAN, VASP also relaxed the states that are stable or nearly so in a larger supercell, of 168 atoms whose images lie 12.6 Å apart, and corrected them likewise. That changed their energies by +0.06 eV at +1, −0.05 eV at 0 and −0.09 eV at −1. DD-RSH-CAM wasn't run in that cell, and its energies at those charges are given the same changes.", "As the Fermi level rises through the gap, the defect's charge goes from +1 to −1. (+1/−1) lies 5.42 eV above the valence-band top and 2.09 eV below the conduction-band bottom. It takes more than one electron at once (negative U), and there the charge 0 lies 0.55 eV higher.", "Counting from the valence-band top, the study from r²SCAN's energies, in HSE06's gap of 5.2 eV, has (+1/−1) at 3.74 eV. That puts (+1/−1) 1.46 eV below HSE06's conduction-band bottom. That study's figures are by VASP.", "At a charge of +1, it has 6 O at 1.88 to 2.14 Å, where Ge had 4 O at 1.71 to 1.75 Å, and lies 0.4 Å off the site. At a charge of −1, it has 4 O at 1.93 to 2.10 Å, where Ge had 4 O at 1.71 to 1.75 Å, and lies 0.5 Å off the site, and one O atom has moved 1.0 Å off its site.", "The levels on the other sites are only for information, and are from r²SCAN's energies in the first supercell, counted from HSE06's valence-band top. On Ge1 it costs 0.61 eV less in mid-gap, and has (+1/0) at 4.18 eV; (0/−1) unsettled at 4.70 eV. On Ge2 it costs 0.36 eV less in mid-gap, and has (+1/0) at 4.58 eV; (0/−1) unsettled at 5.04 eV."]}, "run_times": {"this_property": ["Our DFT code, r²SCAN DFPT permittivity and Born charges with their ground state (42 atoms, 20 k-points, further k-points of its own for the field's response): 69 s on 16 vCPUs (AMD EPYC).", "Our DFT code, RPA@r²SCAN dielectric matrix at one q-point with its ground state (42 atoms, 2 k-points, 2,331 empty bands, 100 eV screening cutoff): 1.9 min on 16 vCPUs (AMD EPYC).", "Our DFT code, DD-RSH-CAM single point (42 atoms, 16 k-points): 2.3 min on 16 vCPUs (AMD EPYC).", "Our DFT code, DD-RSH-CAM's screened stand-in single point with band energies (42 atoms, 16 k-points, bands at 3 k-points): 4.9 min on 16 vCPUs (AMD EPYC).", "Our DFT code, r²SCAN single point (42 atoms, 20 k-points): 28 s on 4 vCPUs (Intel Xeon 6975P-C).", "Our DFT code, HSE06 single point with band energies (42 atoms, 16 k-points, bands at 3 k-points): 3.6 min on 16 vCPUs (AMD EPYC).", "Our DFT code, r²SCAN single point with band energies (42 atoms, 45 k-points, bands at 4 k-points): 58 s on 4 vCPUs (Intel Xeon 6975P-C).", "Our DFT code, r²SCAN DFPT Γ-point phonons, permittivity and Born charges with their ground state (42 atoms, 20 k-points, further k-points of its own for the field's response): 2.7 min on 16 vCPUs (AMD EPYC).", "pydefect, finite-size charge corrections, 53 runs: 2 to 5 s each on 4 vCPUs, summing to 2.4 min.", "pydefect, finite-size charge corrections: 3 s on 16 vCPUs (AMD EPYC).", "Our DFT code, DD-RSH-CAM single point of a supercell (84 atoms, 1 k-point): 3.2 min on 16 vCPUs (Intel Xeon).", "Our DFT code, DD-RSH-CAM further relaxation of a supercell's atoms, 4 runs (84 atoms, 1 k-point): from 9.4 min (4 steps) to 28 min (spin-polarised, 6 steps) on 16 vCPUs (Intel Xeon), summing to 62 min.", "Its runs, timed or not, include those on the perfect crystal, and the semilocal search for the defect's structures."]}}